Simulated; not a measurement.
{"film": "amorphous In–Ga oxide (In:Ga = 1:5)", "defect": "one added H", "method": "Plane-wave PAW DFT in VASP 6.6.1, with the potentials In_d, Ga_d_GW, Zn, O and H, at 450 eV, in a periodic amorphous cell of about 72 metal atoms, made self-consistent at the one k-point (¼, ¼, ¼). Each run begins with a rough one in PBEsol, which in a charged cell gives a BRMIX warning, as it starts from neutral atoms. Every run is a single point at a structure that r²SCAN relaxed in our DFT code, in a cell that a learned potential had quenched. A defect's structure is a minimum from a search about one site. It needn't be the lowest there, nor its charge the stable one. The cell has one defect for about 100 O, and a uniform background cancels any charge. Its O are matched to the perfect film's by the least movement, which also names any vacant site, and a distance from the defect is from the nearest of that site and its H. r²SCAN and LAK are meta-GGAs, and HSE06 is a screened hybrid. A quadrupole coupling, as NMR sees it, is C_Q = eQV_zz/h, where V_zz is the largest principal value in size of the electric field gradient at the nucleus, with the atoms at rest and no spin. η is that tensor's asymmetry, from 0 to 1, and near 1 the sign of C_Q means little. Q is 2.85783 for ²H, −25.58 for ¹⁷O, 772 for ¹¹⁵In, 107 for ⁷¹Ga and 122 for ⁶⁷Zn, in mb (Pyykkö, Mol. Phys. 116, 1328, 2018), the last good to 8%. The cores are frozen, so their polarisation is left out. The atoms described are any H, any hydroxyl's O, the nearest metal to any H on metal and, where electrons are trapped, the nearby metal or pair of metals whose spheres gain most s electrons in r²SCAN. Beside an H, those must also match the metals that hold the electrons in our DFT code. If that leaves no O or no metal, the most changed one is added, which is that within 4 Å whose 1s level the defect moves most, up or down. In, Ga and Zn count as bonded to O within 2.65, 2.35 and 2.5 Å, and to H within 2.45, 2.2 and 2.25, and H to O within 1.3.", "film's_making": "The film is modelled by 8 cubic, periodic and stoichiometric cells of 180 atoms, with no surface and no hydrogen of their own. A learned potential cooled each from a melt, at 10 K/ps from 1,900 to 700 K, at no pressure. r²SCAN relaxed the cells to zero pressure, though a cube keeps a shear stress of about 1 GPa, and aged them: it put a vacancy (neutral, and +2) or a proton at each O, or a hydride beside each metal atom, relaxed, undid that and relaxed again, and kept any form that was over 0.04 eV lower with no O–O or metal–metal bond. A wider search can still find lower ones. A sputtered or ALD film isn't made so, and its structure may differ.", "known_errors": "Against PySCF's r²SCAN with all electrons in 11 small molecules, the gradients at In, Ga and Zn were on average 10 to 12% too small with the usual potentials, and 2 to 4% with semicore ones, which free the next s and p shells. With either they were about 4% too small at O, and 3% too large at H. In four cells of amorphous InGaZnO₄, semicore potentials raised In's by 10%, Ga's by 9% and Zn's by 4%. No value here is corrected for that. In five defects' cells with the usual potentials, a cutoff of 600 eV or four k-points moved an element's in r²SCAN by under 1% on average. No larger cell was tried, and no second code has repeated a film.", "lab_check": "Against seven measured couplings of Zn, Ga and O in crystalline oxides and hydroxides, r²SCAN's median miss was 20%, which misses our bar of 15%, LAK's 20% and HSE06's 18%. r²SCAN's were 20 to 26% too small at three Ga, 43% at the one Zn, and up to 17% too large at three O. With semicore potentials, which we tried afterwards, its median miss was 18%. We found none at In or H, or in a film.", "series": "Quadrupole couplings: added H atoms in amorphous In–Ga oxide (In:Ga = 1:5)", "cell": {"name": "cell 8, site 111", "atoms_with_no_defect": "In12 Ga60 O108", "side_Å": 12.98, "film's_density_g/cm³": 5.5}, "charge": "−1", "hydrogen_is": "H on metal", "atoms_within_4_Å_of_the_defect_or_described_below,_by_their_numbers_in_this_cell,_xyz_in_Å": "H 180: 0.00 0.00 0.00; Ga 45: 0.08 0.91 1.37; Ga 65: -1.33 -0.34 -1.04; O 102: -0.98 1.51 -1.63; O 120: 1.97 0.54 1.31; O 81: -0.29 -1.73 -1.73; O 126: 1.67 0.21 -1.86; O 111: -0.36 -0.64 2.44; O 156: -1.77 1.53 1.10; O 132: -2.34 -1.07 0.37; Ga 20: 2.65 -0.03 -0.33; O 174: 0.32 2.82 0.83; Ga 60: 0.72 1.86 -2.34; Ga 35: -1.32 2.81 -0.29; Ga 13: 1.51 -1.75 -2.20; Ga 24: -2.10 -1.10 2.16; O 95: 2.74 -1.93 -0.77; O 171: -2.77 -1.08 -2.17; O 105: 2.00 2.84 -1.33; O 148: -0.32 2.13 3.24", "about_this_form": ["This form came from a search for H on metal, which usually isn't the lowest at this charge: in r²SCAN a hydroxyl beside a metal–metal bond is often lower."], "nuclei": [{"nucleus": "²H of atom 180", "is": "an H on metal", "neighbours_(and_how_many_O_each_metal_has)": "Ga at 1.65 Å (5 O), Ga at 1.72 Å (4 O); nearest O at 2.43 and 2.43 Å", "C_Q_MHz": {"r²SCAN": 0.08, "LAK": 0.083, "HSE06": 0.083}, "η": {"r²SCAN": 0.33, "LAK": 0.34, "HSE06": 0.33}}, {"nucleus": "¹⁷O of atom 102", "is": "the most changed O within 4 Å", "neighbours_(and_how_many_O_each_metal_has)": "Ga at 1.88 Å (5 O), Ga at 1.90 Å (5 O), Ga at 1.97 Å (4 O)", "from_the_defect_Å": 2.43, "in_the_perfect_film": "Ga at 1.88 Å (4 O), Ga at 1.90 Å (5 O), Ga at 1.91 Å (5 O)", "moved_from_there_Å": 0.24, "in_the_perfect_film_in_r²SCAN": {"C_Q_MHz": 5.73, "η": 0.83}, "C_Q_MHz": {"r²SCAN": 5.79, "LAK": 5.46, "HSE06": 5.94}, "η": {"r²SCAN": 0.42, "LAK": 0.44, "HSE06": 0.4}}, {"nucleus": "⁷¹Ga of atom 45", "is": "the nearest metal to an H on metal", "neighbours": "O at 1.94, 1.94, 1.97, 2.00 and 2.26 Å; H at 1.65 Å; nearest metal Ga at 2.89 Å", "from_the_defect_Å": 1.65, "in_the_perfect_film": "O at 1.88, 1.91, 1.92, 1.96 and 1.99 Å; nearest metal Ga at 2.88 Å", "moved_from_there_Å": 0.32, "in_the_perfect_film_in_r²SCAN": {"C_Q_MHz": 29.2, "η": 0.29}, "C_Q_MHz": {"r²SCAN": 10.0, "LAK": 10.0, "HSE06": 10.3}, "η": {"r²SCAN": 0.89, "LAK": 0.87, "HSE06": 0.9}}], "other_atoms_within_4_Å": {"columns": "the atom (and its neighbours), its distance from the defect in Å, C_Q in MHz in the perfect film in r²SCAN, the same here in r²SCAN, LAK and HSE06, and η here in r²SCAN", "rows": ["Ga 65 (4 O and 1 H, was 4 O) 1.72 10.8 -5.7 -5.7 -5.9 0.68", "O 120 (Ga3) 2.43 7.28 6.60 6.25 6.76 0.64", "O 81 (Ga3) 2.46 4.76 4.84 4.38 5.11 0.12", "O 126 (Ga3) 2.51 4.98 5.31 5.02 5.45 0.41", "O 111 (Ga3) 2.55 5.33 5.82 5.43 6.02 0.17", "O 156 (Ga3) 2.58 4.61 4.22 4.03 4.32 0.52", "O 132 (InGa2) 2.60 6.08 5.61 5.23 5.80 0.69", "Ga 20 (4 O) 2.67 15.3 17.5 17.6 18.2 0.53", "O 174 (Ga4) 2.95 -2.13 -2.44 -2.33 -2.56 0.71", "Ga 60 (5 O) 3.08 7.5 -5.6 -5.7 -5.8 0.40", "Ga 35 (5 O) 3.12 -18.0 -14.4 -14.5 -14.8 0.61", "Ga 13 (5 O) 3.20 11.5 15.3 15.4 15.7 0.65", "Ga 24 (4 O) 3.21 13.4 13.7 13.8 14.2 0.20", "O 95 (InGa2) 3.44 5.98 6.03 5.60 6.27 0.32", "O 171 (InGa2) 3.68 5.32 5.53 5.33 5.64 0.76", "O 105 (Ga3) 3.72 6.19 6.14 5.80 6.31 0.06", "O 148 (Ga4) 3.89 2.57 -3.19 -3.00 -3.34 0.94"]}, "run_times": ["r²SCAN ground state, with core levels and field gradients, in VASP, 2 runs (180 to 181 atoms): 735 to 1,036 s each on 16 vCPUs (AMD EPYC, Intel Xeon).", "LAK ground state, with core levels and field gradients, in VASP (181 atoms): 883 s on 16 vCPUs (AMD EPYC).", "HSE06 ground state, with core levels and field gradients, in VASP (181 atoms): 3,964 s on 16 vCPUs (Intel Xeon)."]}